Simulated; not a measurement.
{"step": "CNH2* → NH2* + C*", "face": "Pt(111)", "about": "Part of a network of reactions for the thermal atomic layer deposition of Pt on itself. The slab was cut from the crystal at rev-vdW-DF2's lattice (a = 3.954 Å), and is 6.8 Å thick, with its lowest 50% of atoms held. In rev-vdW-DF2's tests of this slab with Cl, CO and an adatom, a finer k-mesh than the energies' moved an energy of adsorption by up to 0.02 eV (1.5%), a wider cell (where the site was the same) by 0.03 eV (1.7%), and more held layers by 0.04 eV (2.7%), where the percentages are of those energies' mean size.", "method": "Plane-wave PAW DFT in our DFT code. rev-vdW-DF2 made the structures and vibrations, from starts that learned potentials proposed, and r²SCAN+rVV10, optB88-vdW and RPBE are single points on those structures. optB88-vdW is close kin to rev-vdW-DF2, so their agreement shows little, and RPBE has no dispersion, so it binds large fragments too weakly. A star marks what is adsorbed. Each fragment is alone in its cell on a clean face, where a film that grows is crowded and rough. Energies are electronic, with no zero-point energy unless they say so. The slab is Pt76, with its lowest 38 atoms held, in a cell of 1.29 nm² by 22.5 Å, with a dipole correction. Its k-mesh is 2×2 shifted for structures and 3×3 shifted for energies, which are extrapolated from a Gaussian smearing of 0.2 eV. Each energy had a search for lower electronic states. rev-vdW-DF2's also tested for a magnet, and the other methods have spin only where it found one. Wavenumbers are with the slab held still, so by the reduced mass the stretch of a bond to one of its atoms is too low, by up to about half where that atom is much the lighter. Reactants and products are each at their lowest found, and apart, from runs that aren't among those timed here. Atoms count as bonded within 1.22 times the sum of their covalent radii plus 0.1 Å, and hollows of different stacking aren't told apart.", "search": "The learned potential PET-MAD began 18 scans and 40 guesses with the bonds half made, and refined the lowest, which it also tried at 24 other places. Another learned potential climbed from 32 copies of the lowest tops. DFT tried 2 of the lowest paths, and a lower one may exist. Moves between sites and conformers are taken to be faster than the step. One calculator jumped between all these structures, which is the likely cause of any warning on its trajectory's energy.", "known_errors": ["Against 15 barriers of small molecules on Ru, Rh, Ir and NiAl, derived from measurements (three are those of functionals that match molecular beams, one of them RPBE), the mean absolute error was 0.41 eV (46% of the mean size) in rev-vdW-DF2, 0.50 (55%) in r²SCAN+rVV10, 0.35 (39%) in optB88-vdW and 0.16 (18%) in RPBE. On average rev-vdW-DF2 put the 7 from the gas 0.56 eV (77%) too low, the 5 splittings on the surface 0.29 eV (31%) too low and the 3 recombinations 0.28 eV (22%) too high. In rev-vdW-DF2, 29 differences between them of over 0.2 eV (0.87 on average) were 58% off, and 86% had the right sign. So rev-vdW-DF2 missed our pass mark (0.2 eV and 25%, with differences under 50% off and 85% right in sign). RPBE met it. Trends between faces are barely tested. No measured case had a halogen, a precursor or a large ligand, or was on Mo or a silicide.", "A random 162 steps were searched again on PET-MAD alone, about three times as hard and from another seed. In rev-vdW-DF2 its top was over 0.1 eV lower (about 14% of a typical barrier) in 24, and that much higher in 11. Only 10 of the lower ones were converged saddles that lead to the products, and those were at most 0.5 eV lower.", "As a test of the program alone, VASP made r²SCAN+rVV10 single points on the same structures for 1099 steps of smaller fragments without spin. Its barriers differed from our DFT code's by a mean 0.004 eV (0.6% of their mean size), and by at most 0.03."], "outcome": "The top is a saddle that was converged on DFT's forces, with a negative curvature along its mode. DFT relaxations from its two sides gave the structures before and after it. Those could stop at 0.05 eV/Å, so either may be a shelf and no true minimum.", "top_above_the_reactants_eV": {"rev-vdW-DF2": 2.07, "r²SCAN+rVV10": 1.98, "optB88-vdW": 2.1, "RPBE": 2.21, "range": "0.23 eV, 11% of their mean size (0.12 eV without RPBE)"}, "reaction_energy_eV": {"rev-vdW-DF2": 0.79, "r²SCAN+rVV10": 0.56, "optB88-vdW": 0.85, "RPBE": 1.07, "range": "0.51 eV, 62% of their mean size (0.29 eV without RPBE)", "signs": "agree"}, "rates": {"about": "By transition-state theory, at kT/h over the highest in free energy of the top and the two sides, with no tunnelling, diffusion or count of equivalent paths. Where two fragments meet, a constant is per site, and is to be multiplied by both coverages. The adsorbate's atoms vibrate harmonically on a rigid slab, with imaginary modes and those under 50 cm⁻¹ raised to that, which understates the entropy of what is loosely bound.", "°C": [200, 300, 400], "forward": {"rev-vdW-DF2_zero_point_change_to_the_top_eV": -0.04, "rev-vdW-DF2_prefactor_over_the_top_at_300_°C_per_s": "2.4e+12", "log10_rate_constant_per_s": {"rev-vdW-DF2": [-9.2, -5.4, -2.8], "r²SCAN+rVV10": [-8.3, -4.7, -2.1], "optB88-vdW": [-9.6, -5.7, -3.0], "RPBE": [-10.8, -6.7, -3.9], "range": [2.5, 2.0, 1.8], "range_without_RPBE": [1.3, 1.0, 0.9]}}, "backward": {"rev-vdW-DF2_zero_point_change_to_the_top_eV": -0.06, "rev-vdW-DF2_prefactor_over_the_top_at_300_°C_per_s": "2.2e+13", "log10_rate_constant_per_s": {"rev-vdW-DF2": [0.3, 2.7, 4.3], "r²SCAN+rVV10": [-1.2, 1.4, 3.2], "optB88-vdW": [0.5, 2.8, 4.5], "RPBE": [1.7, 3.8, 5.3], "range": [2.9, 2.4, 2.1], "range_without_RPBE": [1.7, 1.4, 1.3]}}}, "in_rev-vdW-DF2": {"apart": {"CNH2*": "C to 3 Pt", "C*": "C to 3 Pt", "NH2*": "N to 2 Pt"}, "along_the_path": {"before": {"eV_against_the_top_on_the_structures_mesh": -2.05, "parting_C1–N2_Å": 1.35, "bonded": "C to 3 Pt"}, "top": {"eV_against_the_top_on_the_structures_mesh": 0.0, "parting_C1–N2_Å": 2.22, "bonded": "C to 3 Pt; N to 1 Pt"}, "after": {"eV_against_the_top_on_the_structures_mesh": -1.06, "parting_C1–N2_Å": 3.35, "bonded": "C to 3 Pt; N to 2 Pt"}}, "at_the_top": {"bonds_to_the_slab_Å": {"C1–Pt(s)": [1.89, 1.89, 1.97], "N2–Pt(s)": [2.07]}, "own_bonds_Å": {"N2–H3": 1.02, "N2–H4": 1.02}, "bader_charge_e": -0.32, "bader_charges_e": {"C1": -0.22, "N2": -0.85, "H3": 0.38, "H4": 0.38}, "work_function_eV": {"clean": 5.95, "with_it": 5.61}, "d_band_centre_of_the_bonded_atoms_when_clean_eV": -2.18, "largest_move_of_a_slab_atom_Å": 0.32, "wavenumbers_cm-1": "271i 127 297 301 440 566 685 704 878 1466 3358 3476", "structure_Å": "C1 0.00 0.00 0.76; N2 -0.98 1.32 2.25; H3 -0.04 1.47 2.63; H4 -1.38 0.46 2.63; Pt(s) -0.73 -1.62 0.11; Pt(s) -1.12 1.51 0.19; Pt(s) 1.76 0.24 0.10"}}, "run_times": ["a search for a fragment's poses with the learned potential PET-MAD (80 atoms): 171 s on 16 vCPUs (AMD EPYC).", "a search for a step's saddles with the learned potential PET-MAD (80 atoms): 1,034 s on 16 vCPUs (Intel Xeon).", "rev-vdW-DF2 search for a saddle and its ends in our DFT code, with the learned potential PET-MAD choosing the steps (80 atoms): 1,254 s on 16 vCPUs (Intel Xeon).", "rev-vdW-DF2 relaxation of a slab in our DFT code (76 atoms): 85 s on 16 vCPUs (Intel Xeon).", "rev-vdW-DF2 single point on a slab in our DFT code, with a search for lower electronic states, 3 runs (76 to 80 atoms): 46 to 919 s each on 16 vCPUs (AMD EPYC, Intel Xeon).", "r²SCAN+rVV10 single point on a slab in our DFT code, with a search for lower electronic states, 2 runs (76 to 80 atoms): 208 to 423 s each on 16 vCPUs (AMD EPYC, Intel Xeon).", "optB88-vdW single point on a slab in our DFT code, with a search for lower electronic states, 2 runs (76 to 80 atoms): 67 to 71 s each on 16 vCPUs (AMD EPYC, Intel Xeon).", "RPBE single point on a slab in our DFT code, with a search for lower electronic states, 2 runs (76 to 80 atoms): 63 to 78 s each on 16 vCPUs (AMD EPYC).", "searches for saddles and their ends with a learned potential, and not DFT (80 atoms): 24 s on one shared H100.", "rev-vdW-DF2 force constants of an adsorbate by finite differences in our DFT code (80 atoms): 863 s on 16 vCPUs (Intel Xeon)."]}